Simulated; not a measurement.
{"formula": "Cs3K2AuSb2", "space_group": "R-3m", "property": "band gap", "method": {"name": "HSE06, without phonons or spin–orbit coupling, but for the values that name the coupling", "program": "dft", "known_error": "In our tests on 150 semiconductors to which it gave 1 to 4 eV, HSE06 missed the measured gap by 0.3 eV on average, and was up to about 1 eV too narrow in ionic ones."}, "notes": ["The change that spin–orbit coupling makes to the gap is from HSE06 made self-consistent with it.", "In our tests on 16 gaps under 4 eV, HSE06 with the coupling was 0.2 eV narrower than measured on average, and it can be 1 eV narrower in an ionic crystal.", "Coordinates of k are in the reciprocal axes of the conventional cell."], "values": {"band_gap_eV": 1.8, "gap_type": "indirect", "valence_top_at": "zone-boundary point k = (0, 0, 1.5)", "conduction_bottom_at": "Γ", "least_direct_gap_eV": 2.01, "least_direct_gap_at": "zone-boundary point k = (0, 0, 1.5)", "band_gap_with_spin_orbit_eV": 1.61, "least_direct_gap_with_spin_orbit_eV": 1.71}, "structure": {"cell": {"a": 6.179, "c": 29.05}, "sites": [["Cs", "3a", 0, 0, 0], ["Cs", "6c", 0, 0, 0.1386], ["K", "6c", 0, 0, 0.2852], ["Au", "3b", 0, 0, 0.5], ["Sb", "6c", 0, 0, 0.4083]], "relaxed_in": "r²SCAN+rVV10", "starting_structure": "a calculated one from the Open Quantum Materials Database"}, "ground_state": {"method": "r²SCAN+rVV10", "program": "dft", "energy_above_hull_meV_per_atom": 0, "band_gap_eV": 1.63, "band_gap_with_spin_orbit_eV": 1.38, "magnetic_order": "none"}, "run_times": {"this_property": ["HSE06 single point with band energies, 2 runs (8 atoms): 16 s (16 k-points, bands at 1 k-point) and 18 s (32 k-points, bands at 2 k-points) on 16 vCPUs.", "HSE06+SOC single point with band energies (8 atoms, 16 k-points, bands at 1 k-point): 52 s on 16 vCPUs (AMD EPYC).", "Together these used 23 vCPU-minutes."]}}